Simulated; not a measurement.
{"fragment": "HCl", "formula": "HCl", "covered_by": "Cl*, 10 in the cell, or 9.0 a nm²", "face": "CoSi₂(111)", "about": "Part of a network of reactions for the thermal atomic layer deposition of CoSi2 on itself. The slab was cut from the crystal at rev-vdW-DF2's lattice (a = 5.349 Å), and is 10.7 Å thick, with its lowest 50% of atoms held and Si outermost. In rev-vdW-DF2 it had the lowest surface energy of 18 endings of 9 low-index faces that aren't polar, each in its smallest cell, at chemical potentials midway between those of the film's equilibria with its two neighbouring solids. In rev-vdW-DF2's tests of this slab with Cl, CO and an adatom, a finer k-mesh than the energies' moved an energy of adsorption by up to 0.02 eV (1.6%), a wider cell (where the site was the same) by 0.01 eV (1.2%), and more held layers by 0.09 eV (7.5%), where the percentages are of those energies' mean size.", "method": "Plane-wave PAW DFT in our DFT code. rev-vdW-DF2 made the structures and vibrations, from starts that learned potentials proposed, and r²SCAN+rVV10, optB88-vdW and RPBE are single points on those structures. optB88-vdW is close kin to rev-vdW-DF2, so their agreement shows little. RPBE has no dispersion, so it binds large fragments too weakly, to the slab and to each other. A star marks what is adsorbed. Energies are electronic, with no zero-point energy unless they say so. PET-MAD ran with D3 dispersion. The slab is Co36Si72, with its lowest 54 atoms held, in a cell of 1.12 nm² by 30 Å, with a dipole correction. Its k-mesh is 2×2 shifted for structures and 3×3 shifted for energies, which are extrapolated from a Gaussian smearing of 0.2 eV. Each energy had a search for lower electronic states. rev-vdW-DF2's also tested for a magnet, and the other methods have spin only where it found one. In a bond or a structure the slab's atoms are marked (s) and the layer's (l), and z is from the slab's highest atom under the layer alone. Atoms count as bonded within 1.22 times the sum of their covalent radii plus 0.1 Å, and hollows of different stacking aren't told apart. Wavenumbers are with the slab held still, so by the reduced mass the stretch of a bond to one of its atoms is too low, by up to about half where that atom is much the lighter. The layer is held still too, so the stretch of a heavy atom's bond to one of its light atoms can be several times too low. The layer's copies are spectators, and whatever the equation names is added to them. Every structure has that same count, which stay whole on the slab but are arranged anew, and its energy is taken against the layer alone, as its own search arranged it, which needn't be the lowest way. What is added can squeeze the spectators into the rest of a small cell, which can cost more than on a wide face at this coverage. Only a metal atom that is added, bare or in a complex, may bond to spectators, and not if one of its ligands is their like. Any other bond to one counts as another species, and so as another step. Whether such a layer would form, or last at a process's temperature, isn't tested here.", "the_layer_alone_in_rev-vdW-DF2": {"copies_by_their_bonds": {"Cl to 1 Si": 9, "Cl to 1 Co and 1 Si": 1}, "it_rebuilds_the_face": "It moves atoms of the slab by up to about 1.5 Å."}, "known_errors": ["Against 9 binding energies of H, O and small molecules on Ru, Rh and Ir, derived from measurements, the mean absolute error was 0.33 eV (29% of the mean size) in rev-vdW-DF2, 0.49 (43%) in r²SCAN+rVV10, 0.33 (29%) in optB88-vdW and 0.29 (25%) in RPBE. In rev-vdW-DF2, all of them were too strong. RPBE's error is mostly that of NH₃ and two alkanes, which it binds too weakly or not at all. In rev-vdW-DF2, 7 differences between them of over 0.2 eV (0.61 on average) were 25% off, and 100% had the right sign. So rev-vdW-DF2 missed our pass mark (0.2 eV and 25%, with differences under 50% off and 85% right in sign). Trends between faces are barely tested. No measured case had a halogen, a precursor or a large ligand, or was on Mo or a compound.", "That check is of clean faces. Among spectators only two values were checked, water's binding among O on Ru and CO's barrier to burning among O on Rh (with 0.44 of a layer, against the measured 0.5), and the mean absolute error was 0.18 eV (20% of the mean size) in rev-vdW-DF2, 0.33 (37%) in r²SCAN+rVV10, 0.18 (21%) in optB88-vdW and 0.27 (30%) in RPBE. These are too few for a pass.", "A lower arrangement may exist. A fragment that is no step's reactant has seldom had such a start.", "Of 161 random states and tops on covered faces, a search twice as long from another seed found one lower by over 0.1 eV for 29 (18%), by 1.12 eV at most, and only a higher one for 25. It found one for 1 of the 2 that had none.", "In 14 random cases with no spin in the narrower cells, VASP's r²SCAN+rVV10 gave the saddles' heights over their two ends within 0.008 eV of this program's on average (1.0% of their mean size), and 0.04 eV at worst."], "search": "The learned potential PET-MAD relaxed 121 starts, and then 64 changes to the lowest. Some were set aside, as a spectator rose out of contact with the slab (3 starts); it bonded to a spectator (1 start). Another learned potential relaxed the lowest again. DFT relaxed 3 of the proposed structures.", "reaction": "HCl(g) → HCl*", "its_energy_eV": {"covered": {"rev-vdW-DF2": -0.17, "r²SCAN+rVV10": -0.2, "optB88-vdW": -0.22, "RPBE": 0.05, "range": "0.27 eV, 169% of their mean size (0.05 eV without RPBE)", "signs": "differ, but only by RPBE's"}, "clean": {"rev-vdW-DF2": -0.22, "r²SCAN+rVV10": -0.22, "optB88-vdW": -0.25, "RPBE": 0.0}}, "rise_from_the_clean_face_eV": {"rev-vdW-DF2": 0.05, "r²SCAN+rVV10": 0.02, "optB88-vdW": 0.03, "RPBE": 0.05, "range": "0.03 eV, of values near zero (0.03 eV without RPBE)", "signs": "too near zero to tell"}, "in_rev-vdW-DF2": {"bonded": "it lies clear of the slab", "bonded_on_the_clean_face": "no bond to the slab", "bonds_to_the_slab_Å": "none, and the nearest contact is 4.25 Å", "own_bonds_Å": {"Cl1–H2": 1.29}, "bader_charge_e": -0.01, "bader_charges_e": {"Cl1": -0.29, "H2": 0.28}, "work_function_eV": {"the_layer_alone": 5.88, "with_it": 6.22}, "wavenumbers_cm-1": "27 29 54 93 135 2801", "to_the_nearest_spectators_Å": ["H2–Cl(l) 2.73", "H2–Cl(l) 2.90", "Cl1–Cl(l) 3.79"], "structure_Å": "Cl1 0.00 0.00 4.49; H2 0.21 -0.04 3.22; Cl(l) 2.16 -0.81 1.48; Cl(l) 0.00 2.28 1.49; Cl(l) -2.12 -0.83 1.47"}, "notes_on_the_results": {"doubts": ["HCl*, with the layer, moves an atom of the slab by about 1.46 Å, so it doesn't simply lie on the face as that was cut."]}, "run_times": ["a search for a fragment's layers with the learned potential PET-MAD (126 atoms): 2,509 s on 16 vCPUs (AMD EPYC).", "anneals by molecular dynamics, and relaxations with a learned potential, and not DFT (118 atoms): 99 s on one shared H100.", "relaxations with a learned potential, and not DFT, 2 runs (118 to 120 atoms): 1 to 2 s each on one shared H100.", "rev-vdW-DF2 relaxation of a slab in our DFT code, 7 runs (118 to 120 atoms): 76 to 233 s each on 16 vCPUs (AMD EPYC, Intel Xeon).", "rev-vdW-DF2 single point on a slab in our DFT code, with a search for lower electronic states, 4 runs (118 to 120 atoms): 38 to 479 s each on 16 vCPUs (AMD EPYC).", "a search for a fragment's poses with the learned potential PET-MAD (110 atoms): 267 s on 16 vCPUs (AMD EPYC).", "a search for a fragment's poses among spectators with the learned potential PET-MAD (120 atoms): 1,067 s on 16 vCPUs (Intel Xeon).", "r²SCAN+rVV10 single point on a slab in our DFT code, with a search for lower electronic states, 2 runs (118 to 120 atoms): 235 to 284 s each on 16 vCPUs (AMD EPYC, Intel Xeon).", "optB88-vdW single point on a slab in our DFT code, with a search for lower electronic states, 2 runs (118 to 120 atoms): 46 to 89 s each on 16 vCPUs (AMD EPYC).", "RPBE single point on a slab in our DFT code, with a search for lower electronic states, 2 runs (118 to 120 atoms): 45 to 58 s each on 16 vCPUs (AMD EPYC).", "rev-vdW-DF2 force constants of an adsorbate by finite differences in our DFT code (120 atoms): 548 s on 16 vCPUs (Intel Xeon)."]}